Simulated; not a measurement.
{"formula": "LaY2MgN", "space_group": "P4/mmm", "property": "orbital make-up of the electronic states", "method": {"name": "r²SCAN, with Löwdin's projections of the states", "program": "our DFT code", "known_error": "In our tests on 61 crystals, our DFT code and VASP agreed within 0.05 eV on a centre and 1 point on a share nine times in ten, but another choice of orbitals often changes a share by 10 to 60% of itself, and typically moves a centre by 0.1 eV, or by 0.3 for an early metal's d and 0.7 for a metal's p."}, "notes": ["Our DFT code projects the states on free atoms' orbitals, made orthogonal by Löwdin's method, and our own script averages over energy, so counts and shares are approximate.", "A shell's centre is the mean energy of the middle 80% of its filled states, over all its element's atoms, and its marks are the means around their 10% and 90% points. Its count includes its share of the bonds, so a formally empty shell has one too.", "What a shell has below the lowest energy that is counted, as in the 2s bands of N, O and F, is left out, so its count can be short.", "Energies are from the Fermi level, and states are counted down to −12 eV. A shell may have gaps between its marks, so its centre is a mean and needn't be a level. Weight in a distant band can pull a mark far out, and the centre too.", "Densities of states are of both spins, and are converged to about 5%, except beside narrow peaks and in dips. Those at the Fermi level are averaged over about 0.1 eV, so beside a steep edge they take in its tail.", "The rest of the states lies in shells that aren't named, such as most elements' outer s, or in no orbital, as between the atoms. Most metals' empty p shells aren't projected on, so their neighbours' counts and shares take in part of that weight.", "The d shells of La and Y are wide enough to take in part of the neighbours' states, so their weight in the filled states and at the Fermi level can be too high.", "The f shell of La is empty in the free atom, so its count is mixed in from other states, and its weight in the filled states and at the Fermi level depends much on the projection."], "structure": {"cell": {"a": 4.888, "c": 5.186}, "sites": [["La", "1a", 0, 0, 0], ["Y", "2e", 0, 0.5, 0.5], ["Mg", "1c", 0.5, 0.5, 0], ["N", "1b", 0, 0, 0.5]], "relaxed_in": "r²SCAN", "starting_structure": "a calculated one from the Alexandria database"}, "values": {"filled_shells": {"La 5d": {"electrons_per_atom": 2.4, "centre_eV": -1.34, "lower_mark_eV": -3.7, "upper_mark_eV": -0.2}, "La 4f": {"electrons_per_atom": 0.1, "centre_eV": -1.82, "lower_mark_eV": -3.7, "upper_mark_eV": -0.2}, "Y 4d": {"electrons_per_atom": 1.9, "centre_eV": -1.44, "lower_mark_eV": -3.8, "upper_mark_eV": -0.2}, "N 2p": {"electrons_per_atom": 4.1, "centre_eV": -3.33, "lower_mark_eV": -4.3, "upper_mark_eV": -2.3}}, "states_at_the_fermi_level_per_eV_per_atom": 0.74, "mean_states_per_eV_per_atom_in_ranges_from_the_fermi_level": {"−1.5 to 0 eV": 0.72, "−0.3 to 0 eV": 0.99, "0 to 0.3 eV": 0.63, "0 to 1.5 eV": 0.75}, "shares_at_the_fermi_level_percent": {"Y 4d": 51, "La 5d": 31, "La 4f": 2, "N 2p": 1, "the rest": 15}, "states_at_the_fermi_level_per_eV_per_atom_of_its_element": {"La 5d": 1.16, "La 4f": 0.059, "Y 4d": 0.94, "N 2p": 0.038}}, "ground_state": {"method": "r²SCAN", "program": "our DFT code", "energy_above_hull_meV_per_atom": 73, "magnetic_order": "none"}, "notes_on_the_results": {"notes": ["Within 1.5 eV of the Fermi level the density of states, per eV and atom and averaged over about 0.1 eV, is highest (1.55) at +1.45 eV. Within 1.5 eV of the Fermi level it is lowest (0.33) at the lower end of that range."]}, "run_times": {"this_property": ["Our DFT code, r²SCAN single point with density of states (5 atoms, 7×7×7 k-mesh, 2,548-point k-mesh for the density of states): 49 s on 4 vCPUs (Intel Xeon)."]}}